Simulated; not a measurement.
{"formula": "MgW4O12", "space_group": "P1", "property": "orbital make-up of the electronic states", "method": {"name": "r²SCAN+U (U = 3 eV on W), with Löwdin's projections of the states", "program": "our DFT code", "known_error": "In our tests on eleven compounds of Cr to Ni, VASP's U, which acts on other orbitals than our DFT code's, gave the d states 1 to 9 points more of the valence edge, in one made the lowest empty state another band's, and moved the d states' centre up by up to 0.4 eV and the anion's p down by up to 0.6 in the five where those were compared, while another choice of orbitals often changes a share by 10 to 60% of itself."}, "notes": ["Our DFT code projects the states on free atoms' orbitals, made orthogonal by Löwdin's method, and our own script averages over energy, so counts and shares are approximate.", "A shell's centre is the mean energy of the middle 80% of its filled states, over all its element's atoms, and its marks are the means around their 10% and 90% points. Its count includes its share of the bonds, so a formally empty shell has one too.", "What a shell has below the lowest energy that is counted, as in the 2s bands of N, O and F, is left out, so its count can be short.", "Energies are from the valence-band top, and states are counted down to −12 eV. A shell may have gaps between its marks, so its centre is a mean and needn't be a level. Weight in a distant band can pull a mark far out, and the centre too.", "The U lowers the filled states of the shell that it acts on and raises the empty ones, so these figures depend on its size.", "The shares of the highest filled and the lowest empty state are means over any states that are degenerate with them. Those within 0.3 eV can differ, since a flatter band nearby can outweigh that state.", "The rest of the states lies in shells that aren't named, such as most elements' outer s, or in no orbital, as between the atoms. Most metals' empty p shells aren't projected on, so their neighbours' counts and shares take in part of that weight.", "These states are calculated without spin–orbit coupling, which would split W 5d.", "The remaining notes are on the crystal's structure and ground state.", "The gap in r²SCAN+U may be too narrow, but a U on Mo or W can also open a gap in a crystal that is really a metal.", "The magnetic orders were compared without spin–orbit coupling, which is strong on W, and can change which is lowest.", "r²SCAN+U can choose the wrong magnetic order, or give one to a crystal that really has none.", "A U can give moments to a compound with one d electron that really has none, as it does the metal SrVO₃, and VO₂, whose ions really pair."], "caution": "The crystal's structure or ground state is in some doubt; see the notes after the results.", "structure": {"cell": {"a": 5.142, "b": 5.41, "c": 7.443, "alpha": 89.39, "beta": 89.9, "gamma": 90.19}, "sites": [["Mg", "1a", 0.004, -0.0034, 0.0026], ["W", "1a", 0.4913, 0.0405, 0.2688], ["W", "1a", 0.493, 0.0793, 0.757], ["W", "1a", 0.9778, 0.5308, 0.2635], ["W", "1a", 0.9873, 0.564, 0.7566], ["O", "1a", 0.0806, 0.5418, 0.5009], ["O", "1a", 0.1682, 0.2583, 0.1956], ["O", "1a", 0.1739, 0.2553, 0.8222], ["O", "1a", 0.2584, 0.7931, 0.2077], ["O", "1a", 0.2538, 0.7898, 0.8106], ["O", "1a", 0.3926, 0.0664, 0.5051], ["O", "1a", 0.6092, 0.0827, 0.0199], ["O", "1a", 0.6774, 0.3627, 0.3038], ["O", "1a", 0.6825, 0.3824, 0.7226], ["O", "1a", 0.7705, 0.8525, 0.3133], ["O", "1a", 0.7673, 0.8719, 0.7204], ["O", "1a", 0.8966, 0.6132, 0.0198]], "relaxed_in": "r²SCAN+U (U = 3 eV on W)", "starting_structure": "a calculated one from the Materials Project"}, "values": {"filled_shells": {"W 5d": {"electrons_per_atom": 3.1, "centre_eV": -6.0, "lower_mark_eV": -8.2, "upper_mark_eV": -1.7}, "O 2p": {"electrons_per_atom": 4.9, "centre_eV": -4.79, "lower_mark_eV": -7.6, "upper_mark_eV": -2.8}}, "shares_within_0.3_eV_of_the_valence_band_top_percent": {"W 5d": 66, "O 2p": 32, "the rest": 2}, "shares_within_0.3_eV_of_the_conduction_band_bottom_percent": {"W 5d": 78, "O 2p": 19, "the rest": 3}, "shares_of_the_highest_filled_state_percent": {"W 5d": 60, "O 2p": 38, "the rest": 2}, "shares_of_the_lowest_empty_state_percent": {"W 5d": 80, "O 2p": 17, "the rest": 3}}, "ground_state": {"method": "r²SCAN+U", "program": "our DFT code", "energy_above_hull_meV_per_atom": 79, "magnetic_order": "antiferromagnetic"}, "notes_on_the_results": {"notes": ["The remaining notes are on the crystal's structure and ground state.", "One compound that might be among its lowest competing phases, W₈O₂₁ (from the Materials Project, space group Pbam, with 116 atoms in its primitive cell), went uncalculated, so the energy above the hull may be too low.", "In rougher runs, whose k-points may differ, another magnetic order has nearly the lowest one's energy, and a gap in r²SCAN+U that is about 0.3 eV narrower.", "The electrons with a U may settle in several states, and this is the lowest that a search found in this cell.", "The ground state's band edges weren't searched for again with spin–orbit coupling, so its gap with that may be too wide."]}, "run_times": {"this_property": ["Our DFT code, r²SCAN+U single point with density of states (34 atoms, 96 k-points, 490-point k-mesh for the density of states, spin-polarised): 5.0 min on 16 vCPUs (AMD EPYC)."]}}